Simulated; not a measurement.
{"formula": "Ba3Ga2GeSi", "space_group": "Imm2", "property": "orbital make-up of the electronic states", "method": {"name": "r²SCAN, with Löwdin's projections of the states", "program": "our DFT code", "known_error": "In our tests on 61 crystals, our DFT code and VASP agreed within 0.05 eV on a centre and 1 point on a share nine times in ten, but another choice of orbitals often changes a share by 10 to 60% of itself, and typically moves a centre by 0.1 eV, or by 0.3 for an early metal's d and 0.7 for a metal's p."}, "notes": ["Our DFT code projects the states on free atoms' orbitals, made orthogonal by Löwdin's method, and our own script averages over energy, so counts and shares are approximate.", "A shell's centre is the mean energy of the middle 80% of its filled states, over all its element's atoms, and its marks are the means around their 10% and 90% points. Its count includes its share of the bonds, so a formally empty shell has one too.", "Energies are from the Fermi level, and states are counted down to −17 eV. A shell may have gaps between its marks, so its centre is a mean and needn't be a level. Weight in a distant band can pull a mark far out, and the centre too.", "Densities of states are of both spins, and are converged to about 5%, except beside narrow peaks and in dips. Those at the Fermi level are averaged over about 0.1 eV, so beside a steep edge they take in its tail.", "The rest of the states lies in shells that aren't named, such as most elements' outer s, or in no orbital, as between the atoms. Most metals' empty p shells aren't projected on, so their neighbours' counts and shares take in part of that weight.", "The empty d shell of Ba is projected on for the shares, and not for the counts.", "The d shell of Ba is wide enough to take in part of the neighbours' states, so its weight at the Fermi level can be too high.", "These states are calculated without spin–orbit coupling, which would split Ba 5p."], "values": {"filled_shells": {"Ba 5p": {"electrons_per_atom": 6.0, "centre_eV": -13.94, "lower_mark_eV": -14.3, "upper_mark_eV": -13.4}, "Ga 4s": {"electrons_per_atom": 1.2, "centre_eV": -6.53, "lower_mark_eV": -9.0, "upper_mark_eV": -3.3}, "Ga 4p": {"electrons_per_atom": 2.6, "centre_eV": -2.67, "lower_mark_eV": -8.8, "upper_mark_eV": -0.4}, "Ge 4s": {"electrons_per_atom": 1.5, "centre_eV": -8.0, "lower_mark_eV": -9.2, "upper_mark_eV": -4.5}, "Ge 4p": {"electrons_per_atom": 3.7, "centre_eV": -1.79, "lower_mark_eV": -5.3, "upper_mark_eV": -0.7}, "Si 3p": {"electrons_per_atom": 3.6, "centre_eV": -1.81, "lower_mark_eV": -5.2, "upper_mark_eV": -0.7}}, "states_at_the_fermi_level_per_eV_per_atom": 0.34, "mean_states_per_eV_per_atom_in_ranges_from_the_fermi_level": {"−1.5 to 0 eV": 0.62, "−0.3 to 0 eV": 0.4, "0 to 0.3 eV": 0.32, "0 to 1.5 eV": 0.56}, "shares_at_the_fermi_level_percent": {"Ba 5d": 62, "Ga 4p": 18, "Si 3p": 6, "Ge 4p": 6, "Ga 4s": 3, "the rest": 5}, "states_at_the_fermi_level_per_eV_per_atom_of_its_element": {"Ba 5d": 0.49, "Ga 4s": 0.03, "Ga 4p": 0.22, "Ge 4s": 0.005, "Ge 4p": 0.14, "Si 3p": 0.15}}, "structure": {"cell": {"a": 4.298, "b": 5.09, "c": 19.783}, "sites": [["Ba", "2a", 0, 0, 0], ["Ba", "2a", 0, 0, 0.3652], ["Ba", "2b", 0, 0.5, 0.682], ["Ga", "2b", 0, 0.5, 0.1189], ["Ga", "2b", 0, 0.5, 0.2441], ["Ge", "2a", 0, 0, 0.8159], ["Si", "2a", 0, 0, 0.5505]], "relaxed_in": "r²SCAN", "starting_structure": "a calculated one from the Open Quantum Materials Database"}, "ground_state": {"method": "r²SCAN", "program": "our DFT code", "energy_above_hull_meV_per_atom": 0, "magnetic_order": "none"}, "notes_on_the_results": {"notes": ["Within 1.5 eV of the Fermi level the density of states, per eV and atom and averaged over about 0.1 eV, is highest (0.97) at −1.25 eV. It stays above half of that from −2.23 to −0.63 eV, which reaches beyond those 1.5 eV. Within 1.5 eV of the Fermi level it is lowest (0.30) at +0.20 eV."]}, "run_times": {"this_property": ["Our DFT code, r²SCAN single point with density of states, 2 runs (7 atoms, 9×9×9 k-mesh, 16×16×16 k-mesh for the density of states): 85 to 91 s each on 16 vCPUs (AMD EPYC).", "Of these, the runs added for the analysis of the shells (methods run: r²SCAN) used 23 vCPU-minutes.", "Of these, the runs added for the analysis of the Fermi level (methods run: r²SCAN) used 24 vCPU-minutes.", "A calculation may also rest on runs that weren't added for it."]}}